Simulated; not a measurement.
{"formula": "ZnIn2Te4", "space_group": "I-4", "property": "surface energy and band edges", "of": {"face": "(0 0 1)", "terminations": ["In, with 2 Te at 1.45 Å beneath it as cut", "2 Te, with ZnIn at 1.63 Å beneath it as cut"]}, "method": {"name": "r²SCAN+rVV10 on a slab", "program": "dft"}, "notes": ["The cut breaks 5.3 In–Te (2.81 Å) bonds per nm², for the two new faces together.", "The slab's two sides differ, so its energy and stress are their means, and any pair of numbers is in the order of the terminations.", "The slab is bare and stoichiometric. A learned potential (PET-OMat) chose its cut.", "The values leave out spin–orbit coupling.", "The remaining notes are on the crystal's structure and ground state.", "The gap in r²SCAN+rVV10 is typically 20 to 30% too narrow, by our tests.", "With spin–orbit coupling a gap in r²SCAN+rVV10 is usually too narrow, so it needn't be nearer the real one than the gap without."], "caution": "Some of these results are doubtful; see the notes after them.", "values": {"mean_surface_energy_J_per_m2": null, "ionisation_energy_eV": null, "electron_affinity_eV": null}, "structure": {"cell": {"a": 6.157, "c": 12.335}, "sites": [["Zn", "2a", 0, 0, 0], ["In", "2b", 0, 0, 0.5], ["In", "2c", 0, 0.5, 0.25], ["Te", "8g", 0.2134, 0.2648, 0.8676]], "relaxed_in": "r²SCAN+rVV10", "starting_structure": "a calculated one from the Materials Project", "slab": {"atoms": 28, "thickness_A": 24.7, "surface_cell": {"a": 6.16, "b": 6.16, "gamma": 90.0}}}, "ground_state": {"method": "r²SCAN+rVV10", "program": "dft", "energy_above_hull_meV_per_atom": 0, "magnetic_order": "none"}, "notes_on_the_results": {"notes": ["As cut, the slab has an electric field inside, from a polar cut or from charge that passes between its sides, and it wasn't relaxed. Another termination of this face needn't have one. Such a field tilts a slab's levels, and makes its energy depend on its thickness. So its figures are unreliable, and none is given as a value."], "on_the_method": {"known_error": "None applies, since it gives no value."}}, "run_times": {"this_property": ["The learned potential PET-OMat, first guess at the structure, which DFT may not use (7 atoms): 10 s on 4 vCPUs (AMD EPYC).", "The learned potential PET-OMat, screening and relaxations of candidate slabs, 5 runs (at most 128 atoms): from 51 s (1 face) to 4.1 min (14 faces) on 16 vCPUs, summing to 9.1 min.", "r²SCAN+rVV10 single point, 27 runs: from 11 s (14 atoms, 32 k-points) to 7.9 min (84 atoms, 25 k-points, cell with vacuum) on 16 vCPUs, summing to 42 min.", "r²SCAN+rVV10 single point, 9 runs: from 4 s (7 atoms, 64 k-points) to 1.7 min (7 atoms, 960 k-points) on 4 vCPUs, summing to 5.0 min.", "r²SCAN+rVV10 relaxation in a fixed cell, 6 runs (cell with vacuum): from 31 s (28 atoms, 6 k-points, 5 steps) to 4.0 min (84 atoms, 4 k-points, 8 steps) on 16 vCPUs (AMD EPYC), summing to 10 min.", "r²SCAN+rVV10 single point with band energies, 3 runs (cell with vacuum): from 1.8 min (42 atoms, 8 k-points, bands at 14 k-points) to 6.7 min (84 atoms, 9 k-points, bands at 14 k-points) on 16 vCPUs (AMD EPYC), summing to 12 min.", "r²SCAN+rVV10 single point with band energies, 2 runs (7 atoms, bands at 1 k-point): 10 s (32 k-points) and 11 s (75 k-points) on 4 vCPUs (AMD EPYC).", "HSE06 single point with band energies (7 atoms, 75 k-points, bands at 3 k-points): 22 s on 16 vCPUs (AMD EPYC 9R45).", "HSE06 single point, 2 runs (cell with vacuum): 4.5 min (28 atoms, 2 k-points) and 55 min (42 atoms, 4 k-points) on 16 vCPUs (AMD EPYC).", "HSE06 single point (56 atoms, 4 k-points, cell with vacuum): 2.4 h on 32 vCPUs (Intel Xeon).", "Together these used 112 vCPU-hours.", "These runs were for 7 cuts of its faces together."]}}